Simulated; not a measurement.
{"formula": "OsBr2Cl8", "space_group": "C2/m", "property": "electric field gradients and quadrupole couplings", "method": {"name": "r²SCAN+rVV10", "program": "dft", "known_error": "These runs use the DFT code's usual PAW data, as the ground state did."}, "notes": ["The gradients are for atoms at rest. Vzz is the tensor's principal value of largest size. A coupling is the size of eQVzz/h, for the isotope's tabulated quadrupole moment Q (Stone, IAEA, INDC(NDS)-0833, 2021). A site's number counts its element's sites in the structure's order.", "Spin–orbit coupling is left out, which can move the gradients at and beside Os. In our tests it moved some heavy elements' by next to nothing, and Bi's in Bi₂Se₃ by over half.", "We haven't compared a gradient at Os with measurement, so the known error doesn't cover it.", "The gradients are those of the magnetic state, whose order, uneven filling of the orbitals or slight distortion can give a site a gradient or an asymmetry that the structure's symmetry forbids. Where it makes a site's atoms differ, the largest is given. An NQR line leaves out the hyperfine field of that order, which would split it.", "The gradient at Os depends on how its open d shell is filled, which spin–orbit coupling, left out here, can change. In our tests on four salts of Fe with nearly degenerate d orbitals, the splittings were mostly 1.6 to 3 times too large.", "The remaining notes are on the crystal's structure and ground state.", "Without a U, r²SCAN+rVV10 can turn an insulating oxide or halide with moments into a metal.", "The magnetic orders were compared without spin–orbit coupling, which is strong on Os, and can change which is lowest.", "r²SCAN+rVV10 can give a metal moments that are too large, or that the real one lacks, and can choose the wrong order."], "caution": "Some of these results are doubtful; see the notes after them.", "structure": {"cell": {"a": 15.412, "b": 6.811, "c": 6.172, "beta": 110.09}, "sites": [["Os", "2a", 0, 0, 0], ["Br", "4i", 0.2621, 0, 0.4776], ["Cl", "4i", 0.084, 0, 0.3946], ["Cl", "4i", 0.4124, 0, 0.5693], ["Cl", "8j", 0.0954, 0.2352, 0.9429]], "relaxed_in": "r²SCAN+rVV10", "starting_structure": "a calculated one from the Alexandria database"}, "values": {"sites": {"Os": {"Vzz_1e21_V_per_m2": 18.3, "asymmetry": 0.29, "Vzz_axis": "towards a neighbouring Cl", "isotope": "189Os", "quadrupole_coupling_size_MHz": 381, "highest_NQR_line_MHz": 193}, "Br": {"Vzz_1e21_V_per_m2": 104, "asymmetry": 0.4, "isotope": "79Br", "quadrupole_coupling_size_MHz": 779, "highest_NQR_line_MHz": 400}, "Cl1": {"Vzz_1e21_V_per_m2": 16.3, "asymmetry": 0.52, "isotope": "35Cl", "quadrupole_coupling_size_MHz": 32.2, "highest_NQR_line_MHz": 16.8}, "Cl2": {"Vzz_1e21_V_per_m2": 38.1, "asymmetry": 0.32, "isotope": "35Cl", "quadrupole_coupling_size_MHz": 75.3, "highest_NQR_line_MHz": 38.3}, "Cl3": {"Vzz_1e21_V_per_m2": 17.3, "asymmetry": 0.37, "isotope": "35Cl", "quadrupole_coupling_size_MHz": 34.1, "highest_NQR_line_MHz": 17.4}}}, "ground_state": {"method": "r²SCAN+rVV10", "program": "dft", "energy_above_hull_meV_per_atom": 30, "magnetic_order": "antiferromagnetic"}, "notes_on_the_results": {"notes": ["By Löwdin's projections in the DFT code, Os's d orbitals hold 6.18 electrons, and dxy + dx²−y² − (dxz + dyz)/2 − dz² is +0.04, with z along the axis of Vzz. These counts move charge from anions to cations, so they compare only between sites with like neighbours, and to about 0.03 electron. A positive imbalance makes Vzz more positive, but uneven p orbitals, which aren't counted, often outweigh it.", "At Br, Cl1, Cl2 and Cl3, a coarser mesh of k-points may change the gradient by up to a quarter, or by 0.04 × 10²¹ V/m² where it is small.", "The remaining notes are on the crystal's structure and ground state.", "In its magnetic order, a distortion shifts atoms by up to 0.01 Å, which is averaged out in the structure that is given.", "The ground state's Fermi level lies about 0.3 eV below a gap of about 0.6 eV, with 2 holes between them for every 22 atoms. The crystal's molecules are separate and have unpaired electrons, so the run could miss a gap that needs those to stay on their own molecules, or the molecules to distort or pair up."]}, "run_times": {"this_property": ["r²SCAN+rVV10 single point with electric field gradients (22 atoms, 336 k-points, spin-polarised): 4.0 min on 16 vCPUs (Intel Xeon).", "r²SCAN+rVV10 single point with electric field gradients on a coarser k-mesh as a check (22 atoms, 180 k-points, spin-polarised): 36 s on 16 vCPUs (Intel Xeon).", "r²SCAN+rVV10 single point (22 atoms, 168 k-points, spin-polarised): 2.3 min on 16 vCPUs (Intel Xeon).", "Together these used 1.8 vCPU-hours."]}}